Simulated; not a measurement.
{"reaction": "GeMe3(dmp) → GeMe3 + dmp", "what": "Loss of dmp from (3-dimethylaminopropyl)trimethylgermane as a radical, in the gas", "ligands": {"Me": "methyl", "dmp": "3-dimethylaminopropyl"}, "about": "Each species is calculated as one uncharged molecule in vacuum, in its lowest form found, whatever its form in a real solid, liquid or vapour. Molecules are chosen to fill series, and some have never been made.", "series": ["Loss of dmp from MMe3(dmp) as a radical, in the gas", "Loss of X from GeMe3X as a radical, in the gas"], "method": {"program": "The DFT code, in Gaussian basis sets, with all electrons and scalar relativity (X2C).", "structures": "Shapes, conformers and spins were searched with the learned potential OrbMol-v2. The lowest few of each spin were then relaxed in PBE0-D3(BJ), which also gave the harmonic vibrations. That used x2c-TZVPPall on C and H, and the energies' basis on other atoms.", "energies": "Single points on those structures, each with a search for lower electronic states, in x2c-TZVPPall (quadruple zeta from K on) with added diffuse functions, and with no counterpoise correction. Open shells are unrestricted, and so is a singlet where that lowers it. Each species has the spin that is lowest in ωB97M-V, which is the main method. ωB97M(2) is a double hybrid.", "CCSD(T)": "On restricted Hartree–Fock orbitals, in x2c-TZVPPall, plus MP2's change on going to x2c-QZVPPall with added diffuse functions. Hf to Hg instead have cc-pwCVTZ-PP and cc-pwCVQZ-PP, with core potentials. The valence is correlated, with any shells just under it, and the rest is frozen. It isn't extrapolated to a complete basis.", "thermal_terms": "An ideal gas at 1 bar, of rigid rotors with PBE0-D3(BJ)'s unscaled harmonic vibrations. The entropy of modes under about 100 cm⁻¹ is damped by Grimme's formula. Only one conformer counts, so entropies and free energies of floppy molecules are rough. All the methods share these terms, and the spin–orbit shift.", "charges_and_bond_orders": "Intrinsic charges and spin populations come from the DFT code's own form of intrinsic atomic orbitals, and bond orders are Wiberg–Mayer indices in similar orbitals.", "spin_orbit_coupling": "Only degenerate radicals' first-order lowering is counted, from their PBE0 orbitals, or for a free atom from the DFT code's built-in PBE atom."}, "check_against_measurements": "This reaction counts as unchecked, as the check had too few cases like it. On 36 measured main-group bond enthalpies (nearly all to H, halogens or alkyls, and none of them to Ga or In), ωB97M-V is off by a mean of 10 kJ/mol (3.1%), and passes the marks that were set beforehand.", "check_of_the_search": "Of 139 random reactions that were searched again, with 2.5 times the effort and other random starts, 0 of 263 species and 2 of 32 saddles came out over 4 kJ/mol lower. The largest fall in a barrier was 41 kJ/mol (13%). The reaction enthalpies moved by a mean of 0.1 kJ/mol (0.04%). That leaves out 1 whose repeat hadn't ended.", "products_less_reactants": {"enthalpy_at_298_K_kJ_per_mol": {"ωB97M-V": 324.9, "PBE0-D3(BJ)": 312.3, "r²SCAN-D4": 295.5, "ωB97M(2)": 332.6, "CCSD(T)": 331.3}, "agreement": "The 5 values agree on its sign. They span 37 kJ/mol, or 11% of ωB97M-V's.", "its_parts_kJ_per_mol": {"ωB97M-V electronic energy": 339.7, "spin–orbit shift": 0.0, "PBE0-D3(BJ) zero-point energy": -17.5, "heating to 298 K": 2.7}, "PBE0-D3(BJ)_entropy_at_298_K_J_per_mol_K": 203, "ωB97M-V_Gibbs_energy_at_1_bar_kJ_per_mol": {"298 K": 265, "500 K": 221, "700 K": 178}, "D3(BJ)_dispersion's_part_of_PBE0's_value_kJ_per_mol": 20.2}, "the_broken_bond_in_PBE0-D3(BJ)": {"ligand": "dmp", "binds": "by 1 of its 2 possible donor atoms", "distances_Å": {"Ge–C": 1.963, "Ge–N": 3.88}, "sum_of_those_bonds'_orders": 0.89, "relaxed_force_constant_N_per_m": 246, "ligand's_intrinsic_charge_e": -0.23, "ligand's_Bader_charge_e": -0.38, "electronic_energy_to_part_the_unrelaxed_fragments_kJ_per_mol": 365, "their_relaxation_afterwards_kJ_per_mol": {"the rest": -1, "the ligand": -37}}, "ceilings_on_the_rate": {"method": "A rough ceiling, as no path was searched: the equilibrium constant, times the rate at which the two products would rejoin if every collision of hard spheres 5 Å across did so, and at most kT/h. A barrier to rejoining, a change of spin or the need to line up makes the real rate lower, perhaps by powers of ten. It's the forward rate alone, in the high-pressure limit, so a small molecule at a reactor's pressure can be far slower, and a surface far faster. The rates aren't checked against measurements, and an error of 10 kJ/mol changes one 8-fold at 300 °C. The methods share their entropies, whose error can be tenfold too, and isn't in the spread.", "200 °C": {"log10_of_the_rate_per_s": {"ωB97M-V": -15.3, "PBE0-D3(BJ)": -13.9, "r²SCAN-D4": -12.1, "ωB97M(2)": -16.2, "CCSD(T)": -16.0}, "spread_across_methods_in_powers_of_ten": 4.1, "in_ωB97M-V": {"set_by": "the products' parting", "ΔH_kJ_per_mol": 325, "log10_of_the_prefactor_of_exp(−ΔH/RT)_per_s": 20.5}}, "300 °C": {"log10_of_the_rate_per_s": {"ωB97M-V": -9.0, "PBE0-D3(BJ)": -7.9, "r²SCAN-D4": -6.4, "ωB97M(2)": -9.7, "CCSD(T)": -9.6}, "spread_across_methods_in_powers_of_ten": 3.4, "in_ωB97M-V": {"set_by": "the products' parting", "ΔH_kJ_per_mol": 324, "log10_of_the_prefactor_of_exp(−ΔH/RT)_per_s": 20.5}}, "400 °C": {"log10_of_the_rate_per_s": {"ωB97M-V": -4.6, "PBE0-D3(BJ)": -3.6, "r²SCAN-D4": -2.3, "ωB97M(2)": -5.2, "CCSD(T)": -5.1}, "spread_across_methods_in_powers_of_ten": 2.9, "in_ωB97M-V": {"set_by": "the products' parting", "ΔH_kJ_per_mol": 323, "log10_of_the_prefactor_of_exp(−ΔH/RT)_per_s": 20.5}}}, "species": [{"species": "GeMe3(dmp)", "name": "(3-dimethylaminopropyl)trimethylgermane", "formula": "C8H21GeN", "spin": "singlet", "starts_relaxed": {"by the learned potential": 48, "by DFT, until clearly higher": 3}, "in_PBE0-D3(BJ)": {"bonds_to_the_centre": [{"ligand": "Me", "count": 3, "distances_Å": {"Ge–C": 1.953}, "bond_order": 0.91, "relaxed_force_constant_N_per_m": 255, "ligand's_intrinsic_charge_e": -0.26}, {"ligand": "dmp", "count": 1, "binds": "by 1 of its 2 possible donor atoms", "distances_Å": {"Ge–C": 1.963, "Ge–N": 3.88}, "sum_of_those_bonds'_orders": 0.89, "relaxed_force_constant_N_per_m": 246, "ligand's_intrinsic_charge_e": -0.23}], "angles_degrees": {"C–Ge–C": [108, 109, 110, 112]}, "centre's_charge_e": {"intrinsic": 1.0, "Bader": 1.6}, "dipole_moment_D": 0.61, "highest_filled_level_eV": -6.2, "orbital_gap_eV": 5.94, "zero_point_energy_kJ_per_mol": 729.3, "entropy_at_298_K_J_per_mol_K": 521, "strongest_harmonic_infrared_bands_[cm⁻¹,km/mol]": [[831, 66], [838, 86], [2935, 194], [3054, 69], [3076, 73]], "atoms_Å": "Ge 0.000 0.000 0.000; C -0.508 1.881 0.143; H 0.260 2.443 0.675; H -0.636 2.321 -0.847; H -1.448 1.983 0.688; C 1.673 -0.137 -1.003; H 2.466 0.414 -0.495; H 1.987 -1.178 -1.094; H 1.557 0.276 -2.006; C 0.264 -0.709 1.801; H 0.785 0.023 2.420; H -0.697 -0.941 2.260; H 0.859 -1.623 1.779; C -1.434 -0.929 -0.966; C -1.075 -2.287 -1.555; C -0.657 -3.322 -0.524; N -1.603 -3.489 0.561; C -2.879 -3.989 0.111; C -1.056 -4.330 1.597; H -2.274 -1.028 -0.274; H -1.757 -0.256 -1.765; H -1.916 -2.672 -2.142; H -0.249 -2.183 -2.265; H -0.469 -4.285 -1.036; H 0.295 -3.020 -0.077; H -3.337 -3.295 -0.594; H -3.552 -4.091 0.963; H -2.799 -4.976 -0.381; H -1.756 -4.395 2.432; H -0.847 -5.358 1.247; H -0.123 -3.903 1.969"}}, {"species": "GeMe3", "name": "trimethylgermanium", "formula": "C3H9Ge", "spin": "doublet", "⟨S²⟩_in_ωB97M-V": 0.751, "starts_relaxed": {"by the learned potential": 16, "by DFT, until clearly higher": 1}, "in_PBE0-D3(BJ)": {"bonds_to_the_centre": [{"ligand": "Me", "count": 3, "distances_Å": {"Ge–C": 1.962}, "bond_order": 0.94, "relaxed_force_constant_N_per_m": 238, "ligand's_intrinsic_charge_e": -0.24}], "angles_degrees": {"C–Ge–C": [110]}, "centre's_charge_e": {"intrinsic": 0.71, "Bader": 1.12}, "centre's_intrinsic_spin_population": 0.85, "dipole_moment_D": 0.63, "highest_filled_level_eV": -5.24, "orbital_gap_eV": 3.33, "zero_point_energy_kJ_per_mol": 285.1, "entropy_at_298_K_J_per_mol_K": 354, "strongest_harmonic_infrared_bands_[cm⁻¹,km/mol]": [[592, 64], [840, 120], [3043, 33], [3132, 24], [3158, 20]], "atoms_Å": "Ge 0.000 0.000 0.000; C 1.305 0.403 -1.408; H 0.815 0.469 -2.379; H 1.784 1.363 -1.193; H 2.074 -0.368 -1.454; C -1.364 1.409 0.058; H -0.885 2.368 0.274; H -2.096 1.201 0.838; H -1.881 1.484 -0.898; C 0.912 -0.106 1.733; H 1.391 0.853 1.950; H 1.676 -0.882 1.718; H 0.201 -0.328 2.529"}}, {"species": "dmp", "name": "3-dimethylaminopropyl radical", "formula": "C5H12N", "smiles": "[CH2]CCN(C)C", "spin": "doublet", "⟨S²⟩_in_ωB97M-V": 0.753}], "run_times": ["search over shapes, conformers and spins, with the learned potential OrbMol-v2, 3 runs (13 to 31 atoms): 28 to 584 s each on 4 vCPUs (AMD EPYC).", "PBE0-D3(BJ) relaxations and vibrations, in the DFT code (31 atoms): 383 s on 16 vCPUs (AMD EPYC).", "single points in four functionals, with PBE0's charges and bond orders, in the DFT code (31 atoms): 161 s on 16 vCPUs (AMD EPYC).", "PBE0-D3(BJ) relaxations and vibrations, in the DFT code (13 atoms): 67 s on 4 vCPUs (AMD EPYC).", "single points in four functionals, with PBE0's charges and bond orders, in the DFT code (13 atoms): 63 s on 4 vCPUs (AMD EPYC).", "PBE0-D3(BJ) relaxations and vibrations, in the DFT code (18 atoms): 72 s on 8 vCPUs (AMD EPYC).", "single points in four functionals, with PBE0's charges and bond orders, in the DFT code (18 atoms): 45 s on 8 vCPUs (AMD EPYC).", "CCSD(T) in a triple-zeta basis, and MP2 in a quadruple-zeta one, in the DFT code (31 atoms): 46 s on one H200.", "CCSD(T) in a triple-zeta basis, and MP2 in a quadruple-zeta one, in the DFT code, 2 runs (13 to 18 atoms): 96 to 506 s each on 16 vCPUs (AMD EPYC).", "PBE0-D3(BJ) single points of the two unrelaxed fragments, in the DFT code (13 atoms): 7 s on 8 vCPUs (AMD EPYC)."]}